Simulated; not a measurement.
{"formula": "Gd4Zr3O12", "space_group": "P-1", "property": "electronic permittivity and Born charges", "method": {"name": "HSE06 perturbation theory, with the ions held, on the structure from r²SCAN, in its magnetic order", "program": "dft", "known_error": "In our tests of HSE06 on 15 magnetic insulators, beside four in which it gave no value or didn't finish, the electronic permittivity was typically 6% from the measured one, and no crystal's mean error was much over 10%, except in two compounds of Eu, whose values were 20 and 51% too high."}, "notes": ["The indices and the reflectance, at normal incidence, hold well below the gap and above the vibrations, and the polarisability is by Clausius and Mossotti's relation. A single permittivity is a mean over directions, and the single index and the reflectance follow from the mean electronic permittivity. The principal indices are listed lowest first, and the birefringence is their spread.", "Tensors have x along a and y in the plane of a and b, and a Born tensor is that of the atom at its site's listed position, with a row for each direction of the field. An element's sites are numbered in the structure's order.", "The structure's stability wasn't tested in HSE06.", "The remaining notes are on the crystal's structure and ground state.", "The gap in r²SCAN is typically 20 to 30% too narrow, by our tests.", "r²SCAN can choose the wrong magnetic order, or give one to a crystal that really has none."], "caution": "The crystal's structure or ground state is in some doubt; see the notes after the results.", "values": {"electronic_permittivity": 4.06, "refractive_index": 2.01, "principal_refractive_indices": [1.987, 2.02, 2.036], "birefringence": 0.049, "reflectance_below_the_gap": 0.113, "electronic_polarisability_Å3_per_formula_unit": 31.3, "electronic_permittivity_tensor": [[4.06, 0.03, -0.06], [0.03, 4.13, 0.01], [-0.06, 0.01, 3.99]], "born_charges_e": [{"site": "Gd1", "mean": 3.87, "tensor": [[3.97, -0.02, -0.2], [-0.24, 4.12, 0.18], [-0.1, 0.16, 3.52]]}, {"site": "Gd2", "mean": 3.92, "tensor": [[3.83, -0.13, 0.33], [-0.12, 3.69, -0.08], [0.34, -0.1, 4.24]]}, {"site": "Zr1", "mean": 5.5, "tensor": [[5.59, -0.36, -0.59], [-0.4, 5.81, -0.55], [-0.99, 0.08, 5.1]]}, {"site": "Zr2", "mean": 5.02, "tensor": [[4.98, 0.62, -0.2], [0.86, 5.22, 0.26], [-0.14, 0.02, 4.87]]}, {"site": "O1", "mean": -2.66, "tensor": [[-2.27, -0.05, -0.1], [0.01, -3.37, -1.12], [-0.05, -1.26, -2.34]]}, {"site": "O2", "mean": -2.56, "tensor": [[-2.04, 0.37, -0.33], [0.39, -2.86, 0.43], [-0.26, 0.47, -2.77]]}, {"site": "O3", "mean": -2.55, "tensor": [[-2.47, 0.08, -0.02], [0.16, -2.81, 0.53], [0.1, 0.59, -2.37]]}, {"site": "O4", "mean": -2.62, "tensor": [[-3.25, -0.49, 0.1], [-0.46, -2.24, 0.09], [0.08, -0.02, -2.35]]}, {"site": "O5", "mean": -2.58, "tensor": [[-2.39, -0.24, 0.14], [-0.33, -2.56, -0.13], [0.04, 0.02, -2.78]]}, {"site": "O6", "mean": -2.6, "tensor": [[-3.16, 0.05, 0.58], [-0.07, -2.09, 0.14], [0.47, 0.08, -2.56]]}]}, "structure": {"cell": {"a": 6.37, "b": 6.435, "c": 6.637, "alpha": 99.89, "beta": 98.14, "gamma": 99.83}, "sites": [["Gd", "2i", 0.3004, 0.1345, 0.6091], ["Gd", "2i", 0.3849, 0.6998, 0.8666], ["Zr", "1a", 0, 0, 0], ["Zr", "2i", 0.1525, 0.601, 0.3321], ["O", "2i", 0.0152, 0.6806, 0.8765], ["O", "2i", 0.0785, 0.9068, 0.2992], ["O", "2i", 0.1688, 0.4316, 0.5743], ["O", "2i", 0.312, 0.0637, 0.9406], ["O", "2i", 0.4078, 0.8094, 0.5629], ["O", "2i", 0.4126, 0.5842, 0.1814]], "relaxed_in": "r²SCAN", "starting_structure": "a guess, made by putting other elements into another crystal's structure, and relaxing or resizing it with learned potentials"}, "ground_state": {"method": "r²SCAN", "program": "dft", "energy_above_hull_meV_per_atom": 0, "magnetic_order": "antiferromagnetic", "kind_of_order_is_decided_in_this_method": false}, "notes_on_the_results": {"notes": ["The remaining notes are on the crystal's structure and ground state.", "Learned potentials relaxed some other structures of this formula and put them higher, and DFT didn't calculate them, so one may still be lower.", "The magnetic order is undecided, since the lowest states are too close to rank with confidence."]}, "run_times": {"this_property": ["HSE06 single point (38 atoms, 9 k-points, spin-polarised): 9.7 min on 16 vCPUs (Intel Xeon).", "HSE06 DFPT permittivity and Born charges with their ground state (38 atoms, 9 k-points, spin-polarised): 94 min on 16 vCPUs (Intel Xeon).", "Together these used 28 vCPU-hours."]}}